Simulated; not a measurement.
{"series": "F on Si's site in different crystals", "what_changes": "the host, in order of its band gap", "about": "These values are gathered from the members' own records, and the series may have further members that aren't given here. A pair of members is compared in the methods that have both. The methods disagree on it if two put it in opposite orders, each by more than any stated margin, and it's otherwise too close to tell if one is within that margin. Signs are counted likewise. A percentage is null where the mean size is within the margin. Agreement between methods doesn't show that they're right.", "quantities": [{"quantity": "the donor level, at which it stops being positive, in eV below the conduction-band bottom", "methods_and_checks": ["Each member is one guest atom in a supercell at one k-point, corrected for the cell's size, and usually by a larger cell in r²SCAN, which in narrow gaps has four. With VASP its structures were searched for in PBEsol and relaxed in r²SCAN, with rVV10 where that is named. The hybrids HSE06 and DD-RSH-CAM, in our DFT code, start mainly from those and from each other's, and r²SCAN's levels are set against HSE06's band edges, so the three aren't independent. Spin–orbit coupling is left out. Where an element has several sites, members may be on different ones. A value that isn't settled is left out, and the members' own records have further doubts. On 104 measured levels r²SCAN was 14% of the gap off on average, which passed our mark. It missed on 3d metals on a site and in Ge. On 105 measured levels HSE06 was 13% of the gap off on average, which passed our mark. It missed on 3d metals on a site, on interstitials and in Ge. On 98 measured levels DD-RSH-CAM was 16% of the gap off on average, which passed our mark. It missed on 3d metals on a site, on interstitials, in Ge, on single acceptors, on interstitial hydrogen and on 3d metals. The tests of the method as it's run here weren't blind: the calculation, and our rules for which values count, were refined after results on those cases had been seen, though nothing was fitted to them. In earlier blind tests against measurement, all three passed our mark on hydrogen and missed it on single donors, and r²SCAN passed it on 3d metals and missed it on single acceptors. A level in the gap is never negative, so the tally of signs says nothing here."], "members": [{"member": "RuSi (P2_13)", "note": "It is (+1/−1) in HSE06.", "r²SCAN": 0.29, "HSE06": 0.45, "DD-RSH-CAM": 0.31}, {"member": "Si (Fd-3m)", "r²SCAN": 0.66, "HSE06": 0.68, "DD-RSH-CAM": 0.6}], "agreement": {"margin": 0.05, "all methods": {"on_each_member's_sign": {"agree": 2, "disagree": 0}, "on_each_pair's_order": {"agree": 1, "disagree": 0}}, "HSE06 against r²SCAN": {"on_each_member's_sign": {"agree": 2, "disagree": 0}, "on_each_pair's_order": {"agree": 1, "disagree": 0}, "mean_difference": 0.09, "mean_absolute_difference_as_percent_of_the_mean_size": 18.9, "mean_absolute_difference_in_changes_between_members_as_percent_of_their_mean_size": 37.8}, "DD-RSH-CAM against r²SCAN": {"on_each_member's_sign": {"agree": 2, "disagree": 0}, "on_each_pair's_order": {"agree": 1, "disagree": 0}, "mean_difference": -0.02, "mean_absolute_difference_as_percent_of_the_mean_size": 8.4, "mean_absolute_difference_in_changes_between_members_as_percent_of_their_mean_size": 21.6}}}, {"quantity": "the acceptor level, at which it turns negative, in eV above the valence-band top", "methods_and_checks": ["Each member is one guest atom in a supercell at one k-point, corrected for the cell's size, and usually by a larger cell in r²SCAN, which in narrow gaps has four. With VASP its structures were searched for in PBEsol and relaxed in r²SCAN, with rVV10 where that is named. The hybrids HSE06 and DD-RSH-CAM, in our DFT code, start mainly from those and from each other's, and r²SCAN's levels are set against HSE06's band edges, so the three aren't independent. Spin–orbit coupling is left out. Where an element has several sites, members may be on different ones. A value that isn't settled is left out, and the members' own records have further doubts. On 104 measured levels r²SCAN was 14% of the gap off on average, which passed our mark. It missed on 3d metals on a site and in Ge. On 105 measured levels HSE06 was 13% of the gap off on average, which passed our mark. It missed on 3d metals on a site, on interstitials and in Ge. On 98 measured levels DD-RSH-CAM was 16% of the gap off on average, which passed our mark. It missed on 3d metals on a site, on interstitials, in Ge, on single acceptors, on interstitial hydrogen and on 3d metals. The tests of the method as it's run here weren't blind: the calculation, and our rules for which values count, were refined after results on those cases had been seen, though nothing was fitted to them. In earlier blind tests against measurement, all three passed our mark on hydrogen and missed it on single donors, and r²SCAN passed it on 3d metals and missed it on single acceptors. A level in the gap is never negative, so the tally of signs says nothing here."], "members": [{"member": "RuSi (P2_13)", "note": "It is (+1/−1) in HSE06.", "r²SCAN": 0.46, "HSE06": 0.29, "DD-RSH-CAM": 0.17}, {"member": "Si (Fd-3m)", "r²SCAN": 1.01, "HSE06": 0.92, "DD-RSH-CAM": 0.81}], "agreement": {"margin": 0.05, "all methods": {"on_each_member's_sign": {"agree": 2, "disagree": 0}, "on_each_pair's_order": {"agree": 1, "disagree": 0}}, "HSE06 against r²SCAN": {"on_each_member's_sign": {"agree": 2, "disagree": 0}, "on_each_pair's_order": {"agree": 1, "disagree": 0}, "mean_difference": -0.13, "mean_absolute_difference_as_percent_of_the_mean_size": 17.7, "mean_absolute_difference_in_changes_between_members_as_percent_of_their_mean_size": 14.5}, "DD-RSH-CAM against r²SCAN": {"on_each_member's_sign": {"agree": 2, "disagree": 0}, "on_each_pair's_order": {"agree": 1, "disagree": 0}, "mean_difference": -0.245, "mean_absolute_difference_as_percent_of_the_mean_size": 33.3, "mean_absolute_difference_in_changes_between_members_as_percent_of_their_mean_size": 16.4}}}, {"quantity": "formation energy from the elements at 0 K, with the Fermi level in mid-gap, in eV", "methods_and_checks": ["The guest comes from its element at 0 K, and any atom that it replaces returns to its own, so no compound limits their chemical potentials. The Fermi level is in the middle of HSE06's gap, and each method has its own lowest charge there. The elements have r²SCAN's structures and magnetic orders in each method, but for weak moments and moves worth under 0.05 eV, and any change that r²SCAN found in a larger supercell is added in each. Unless it's noted otherwise, the r²SCAN and rev-vdW-DF2 values are VASP's, shifted by our DFT code's difference from it on single points in r²SCAN. The HSE06 value comes from the same code and supercells as its levels, with no dispersion forces. The rev-vdW-DF2 value comes from single points in VASP on r²SCAN's structures and spins, at each charge within 0.5 eV of the lowest in r²SCAN. HSE06's and rev-vdW-DF2's formation energies haven't been checked against measurements."], "members": [{"member": "RuSi (P2_13)", "note": "The charge in mid-gap is +1 in r²SCAN, −1 in HSE06, +1 in rev-vdW-DF2.", "r²SCAN": 1.69, "HSE06": 2.81, "rev-vdW-DF2": 1.7}, {"member": "Si (Fd-3m)", "note": "The charge in mid-gap is 0 in r²SCAN, 0 in HSE06, +1 in rev-vdW-DF2.", "r²SCAN": -0.17, "HSE06": 0.19, "rev-vdW-DF2": -0.21}], "agreement": {"margin": 0.1, "all methods": {"on_each_member's_sign": {"agree": 1, "disagree": 1}, "on_each_pair's_order": {"agree": 1, "disagree": 0}}, "HSE06 against r²SCAN": {"on_each_member's_sign": {"agree": 1, "disagree": 1}, "on_each_pair's_order": {"agree": 1, "disagree": 0}, "mean_difference": 0.74, "mean_absolute_difference_as_percent_of_the_mean_size": 79.6, "mean_absolute_difference_in_changes_between_members_as_percent_of_their_mean_size": 40.9}, "rev-vdW-DF2 against r²SCAN": {"on_each_member's_sign": {"agree": 2, "disagree": 0}, "on_each_pair's_order": {"agree": 1, "disagree": 0}, "mean_difference": -0.015, "mean_absolute_difference_as_percent_of_the_mean_size": 2.7, "mean_absolute_difference_in_changes_between_members_as_percent_of_their_mean_size": 2.7}}}]}